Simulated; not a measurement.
{"formula": "Zr3Ni12Ga", "space_group": "P4/mmm", "property": "plasma frequency and Fermi velocity", "method": {"name": "r²SCAN", "program": "The DFT code and BoltzTraP2 26.3.1", "known_error": "In our tests on 28 metals, its plasma frequencies missed the measured ones by 13% in the median and were mostly too high, most of all in the magnets Fe and FeSn, at 1.7 and 2.6 times the measured."}, "notes": ["BoltzTraP2 interpolated the bands from 1710 irreducible k-points. The sums over the Fermi surface are at 300 K, without spin–orbit coupling. The plasma frequency is Drude's, unscreened. All electrons are taken to have one mean free path λ, which isn't calculated. Correlations that make electrons heavier are left out.", "These are the figures of the magnetic order that is given, and can change much with that order."], "caution": "The crystal's structure or ground state is in some doubt; see the notes after the results.", "values": {"plasma_frequency_eV": 2.0, "rms_fermi_velocity_1e5_m_per_s": 2.16, "resistivity_times_mean_free_path_1e-16_ohm_m2": 37.5, "lowest_plasma_frequency_eV": 1.53, "highest_plasma_frequency_eV": 2.2, "resistivity_times_mean_free_path_along_best_axis_1e-16_ohm_m2": 31.2, "resistivity_times_mean_free_path_along_worst_axis_1e-16_ohm_m2": 62.8, "spin_polarisation_of_current_percent": 12}, "structure": {"cell": {"a": 3.693, "c": 14.505}, "sites": [["Zr", "1a", 0, 0, 0], ["Zr", "2g", 0, 0, 0.259], ["Ni", "1c", 0.5, 0.5, 0], ["Ni", "1d", 0.5, 0.5, 0.5], ["Ni", "2h", 0.5, 0.5, 0.2563], ["Ni", "4i", 0, 0.5, 0.1282], ["Ni", "4i", 0, 0.5, 0.3856], ["Ga", "1b", 0, 0, 0.5]], "relaxed_in": "r²SCAN", "starting_structure": "a calculated one from the Alexandria database"}, "ground_state": {"method": "r²SCAN", "program": "dft", "energy_above_hull_meV_per_atom": 19, "magnetic_order": "ferromagnetic", "kind_of_order_is_decided_in_this_method": false}, "notes_on_the_results": {"notes": ["The plasma frequency is 2.20 eV in the ab plane and 1.53 along c, with a root mean square of 2.00.", "The resistivity times λ is 31.2 × 10⁻¹⁶ Ω m² in the ab plane and 62.8 along c, with a harmonic mean of 37.5.", "The mean plasma frequency is 1.50 eV for the majority spin and 1.33 eV for the minority spin, which add in squares. In these sums the two spins have 0.07 and 0.34 states per eV and atom, with root-mean-square velocities of 3.94 and 1.57 × 10⁵ m/s. With one relaxation time, the current's spin polarisation is 12%, in favour of the majority spin.", "The remaining notes are on the crystal's structure and ground state.", "The magnetic order is undecided, since the lowest states are too close to rank with confidence. DFT often gives a metal weak moments that the real one lacks, so this one's may not be real."]}, "run_times": {"this_property": ["r²SCAN single point with band energies, 16 runs (16 atoms, 1,176 k-points, spin-polarised): from 37 s (bands at 56 k-points) to 2.4 min (bands at 285 k-points) on 16 vCPUs, summing to 21 min.", "BoltzTraP2, band interpolation and Boltzmann transport, 5 runs (16 atoms, 24 bands): from 8 s (56 irreducible k-points) to 32 s (1,710 irreducible k-points) on 4 vCPUs (Intel Xeon), summing to 73 s.", "Together these used 5.8 vCPU-hours."]}}